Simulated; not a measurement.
{"formula": "Ba2ZnF6", "space_group": "Cmce", "property": "spin–orbit splittings at the band edges", "method": {"name": "r²SCAN with spin–orbit coupling", "program": "dft", "known_error": "In our tests on 11 semiconductors with no atom heavier than tellurium, r²SCAN's split-off energies were typically 5% under the measured ones (in Carrier and Wei, arXiv:cond-mat/0403409), while its gaps are usually too narrow, and its spin splittings have had only one test against measurement (Sakano et al., arXiv:1205.3005)."}, "notes": ["The bands, and so the gap, were made self-consistent with spin–orbit coupling, with no atom moved.", "The crystal has an inversion, which with time reversal keeps every level twofold, so no band's spins are split.", "The remaining notes are on the crystal's structure and ground state.", "The gap of a halide in r²SCAN is typically 25 to 35% too narrow, by our tests."], "values": {"r²SCAN_gap_without_the_coupling_eV": 5.77, "r²SCAN_gap_with_the_coupling_eV": 5.77, "valence_top_at": "Γ", "conduction_bottom_at": "Γ", "valence_spin_splitting_meV": 0, "valence_spin_splitting_coefficient_α_eV_Å": 0, "conduction_spin_splitting_meV": 0, "conduction_spin_splitting_coefficient_α_eV_Å": 0}, "structure": {"cell": {"a": 16.207, "b": 5.787, "c": 5.787}, "sites": [["Ba", "8d", 0.3491, 0, 0], ["Zn", "4a", 0, 0, 0], ["F", "8d", 0.1192, 0, 0], ["F", "8e", 0.25, 0.2483, 0.25], ["F", "8f", 0, 0.1968, 0.6968]], "relaxed_in": "r²SCAN", "starting_structure": "a guess, made by putting other elements into another crystal's structure, and relaxing or resizing it with learned potentials"}, "ground_state": {"method": "r²SCAN", "program": "dft", "energy_above_hull_meV_per_atom": 0, "magnetic_order": "none"}, "notes_on_the_results": {"notes": ["Without the coupling, neither edge is a threefold level that lies clear of the other bands, so no split-off energy is given."]}, "run_times": {"this_property": ["r²SCAN+SOC single point with band energies (18 atoms, 36 k-points, with a search for the band edges over many further k-points): 19 s on 16 vCPUs (AMD EPYC)."]}}